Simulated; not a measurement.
{"formula": "Sr2NiGe", "space_group": "R3m", "property": "plasma frequency and Fermi velocity", "method": {"name": "r²SCAN+rVV10", "program": "The DFT code and BoltzTraP2 26.3.1", "known_error": "In our tests on 28 metals, its plasma frequencies missed the measured ones by 13% in the median and were mostly too high, most of all in the magnets Fe and FeSn, at 1.7 and 2.6 times the measured."}, "notes": ["BoltzTraP2 interpolated the bands from 4336 irreducible k-points. The sums over the Fermi surface are at 300 K, without spin–orbit coupling. The plasma frequency is Drude's, unscreened. All electrons are taken to have one mean free path λ, which isn't calculated. Correlations that make electrons heavier are left out."], "values": {"plasma_frequency_eV": 2.89, "rms_fermi_velocity_1e5_m_per_s": 3.4, "resistivity_times_mean_free_path_1e-16_ohm_m2": 24.3, "lowest_plasma_frequency_eV": 1.03, "highest_plasma_frequency_eV": 3.47, "resistivity_times_mean_free_path_along_best_axis_1e-16_ohm_m2": 17.5, "resistivity_times_mean_free_path_along_worst_axis_1e-16_ohm_m2": 115}, "structure": {"cell": {"a": 4.198, "c": 24.431}, "sites": [["Sr", "3a", 0, 0, 0], ["Sr", "3a", 0, 0, 0.1671], ["Ni", "3a", 0, 0, 0.4168], ["Ge", "3a", 0, 0, 0.7502]], "relaxed_in": "r²SCAN+rVV10", "starting_structure": "a calculated one from the Alexandria database"}, "ground_state": {"method": "r²SCAN+rVV10", "program": "dft", "energy_above_hull_meV_per_atom": 90, "magnetic_order": "none"}, "notes_on_the_results": {"notes": ["The plasma frequency is 3.47 eV in the ab plane and 1.03 along c, with a root mean square of 2.89. On their own k-mesh, these sums have 0.86 states per eV and atom at the Fermi level.", "The resistivity times λ is 17.5 × 10⁻¹⁶ Ω m² in the ab plane and 115 along c, with a harmonic mean of 24.3."]}, "run_times": {"this_property": ["r²SCAN+rVV10 single point with band energies, 2 runs (4 atoms, 400 k-points): 15 s (bands at 80 k-points) and 19 s (bands at 213 k-points) on 4 vCPUs (AMD EPYC).", "r²SCAN+rVV10 single point with band energies, 8 runs (4 atoms, 400 k-points): from 9 s (bands at 512 k-points) to 25 s (bands at 2,168 k-points) on 16 vCPUs (AMD EPYC), summing to 1.9 min.", "BoltzTraP2, band interpolation and Boltzmann transport, 4 runs (4 atoms, 4 bands): from 4 s (80 irreducible k-points) to 18 s (1,513 irreducible k-points) on 4 vCPUs (Intel Xeon), summing to 33 s.", "BoltzTraP2, band interpolation and Boltzmann transport (4 atoms, 4 bands, 4,336 irreducible k-points): 81 s on 32 vCPUs (AMD EPYC).", "Together these used 78 vCPU-minutes."]}}